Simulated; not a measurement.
{"formula": "AgV4S8", "space_group": "F-43m", "property": "electric field gradients and quadrupole couplings", "method": {"name": "r²SCAN", "program": "dft", "known_error": "In our tests on 74 crystals, none a known magnet or with a U, 83 quadrupole couplings lay typically 10% from the measured ones, but small ones can be far off, and in four salts with nearly degenerate d orbitals Fe's Mössbauer splittings were mostly 1.6 to 3 times too large."}, "notes": ["The gradients are for atoms at rest. Vzz is the tensor's principal value of largest size. A coupling is the size of eQVzz/h, for the isotope's tabulated quadrupole moment Q (Stone, IAEA, INDC(NDS)-0833, 2021). A site's number counts its element's sites in the structure's order.", "The gradients are those of the magnetic state, whose order, uneven filling of the orbitals or slight distortion can give a site a gradient or an asymmetry that the structure's symmetry forbids. Where it makes a site's atoms differ, the largest is given. An NQR line leaves out the hyperfine field of that order, which would split it.", "The remaining notes are on the crystal's structure and ground state.", "Without a U, r²SCAN can turn an insulating sulfide or selenide with moments into a metal, as r²SCAN did GaV₄S₈ in our tests, though most such metals had no gap in HSE06 either.", "r²SCAN can give a metal moments that are too large, or that the real one lacks, and can choose the wrong order."], "caution": "Some of these results are doubtful; see the notes after them.", "structure": {"cell": {"a": 9.852}, "sites": [["Ag", "4a", 0, 0, 0], ["V", "16e", 0.388, 0.388, 0.388], ["S", "16e", 0.1404, 0.1404, 0.1404], ["S", "16e", 0.6246, 0.6246, 0.6246]], "relaxed_in": "r²SCAN", "starting_structure": "a calculated one from the Alexandria database"}, "values": {"sites": {"Ag": {"Vzz_1e21_V_per_m2": 0.0}, "V": {"Vzz_1e21_V_per_m2": -0.4, "asymmetry": 0.0, "Vzz_axis": "along ⟨111⟩", "isotope": "51V", "quadrupole_coupling_size_MHz": 0.504, "highest_NQR_line_MHz": 0.108}, "S1": {"Vzz_1e21_V_per_m2": 2.41, "asymmetry": 0.0, "isotope": "33S", "quadrupole_coupling_size_MHz": 4.04, "highest_NQR_line_MHz": 2.02}, "S2": {"Vzz_1e21_V_per_m2": -3.44, "asymmetry": 0.0, "isotope": "33S", "quadrupole_coupling_size_MHz": 5.77, "highest_NQR_line_MHz": 2.89}}}, "ground_state": {"method": "r²SCAN", "program": "dft", "energy_above_hull_meV_per_atom": 32, "magnetic_order": "ferromagnetic"}, "notes_on_the_results": {"notes": ["At V, a coarser mesh of k-points changes the gradient by 6%.", "Among the atoms of V, Vzz lies along 4 different directions.", "By Löwdin's projections, V's d orbitals hold 3.67 electrons, and dxy + dx²−y² − (dxz + dyz)/2 − dz² is −0.05, with z along the axis of Vzz. These counts move charge from anions to cations, so they compare only between sites with like neighbours, and to about 0.03 electron. A positive imbalance makes Vzz more positive, but uneven p orbitals, which aren't counted, often outweigh it.", "At S1 and S2, a coarser mesh of k-points may change the gradient by up to a quarter, or by 0.04 × 10²¹ V/m² where it is small.", "The remaining notes are on the crystal's structure and ground state.", "Another structure of this formula, one from Alexandria in space group C2/m, lies 20 meV per atom below the crystal.", "The ground state's Fermi level lies about 0.2 eV below a gap of about 0.3 eV, with 1 hole between them for every 13 atoms."]}, "run_times": {"this_property": ["r²SCAN single point with electric field gradients (13 atoms, 9×9×9 k-mesh, spin-polarised): 35 s on 16 vCPUs (Intel Xeon).", "r²SCAN single point with electric field gradients (13 atoms, 7×7×7 k-mesh, spin-polarised): 80 s on 4 vCPUs (Intel Xeon).", "r²SCAN single point (13 atoms, 8×8×8 k-mesh, spin-polarised): 34 s on 16 vCPUs (Intel Xeon).", "Together these used 24 vCPU-minutes."]}}